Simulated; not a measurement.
{"formula": "RbBiH2F8", "space_group": "P-1", "property": "band gap", "method": {"name": "HSE06, without phonons or spin–orbit coupling, but for the values that name the coupling", "program": "dft"}, "notes": ["The change that spin–orbit coupling makes to the gap is from HSE06 made self-consistent with it.", "Coordinates of k are in the reciprocal axes of the conventional cell."], "caution": "The crystal's structure or ground state is in some doubt; see the notes after the results.", "structure": {"cell": {"a": 4.879, "b": 4.835, "c": 8.007, "alpha": 87.31, "beta": 98.29, "gamma": 110.29}, "sites": [["Rb", "1a", 0, 0, 0], ["Bi", "1b", 0, 0, 0.5], ["H", "2i", 0.3407, 0.5732, 0.7904], ["F", "2i", 0.2137, 0.2523, 0.3214], ["F", "2i", 0.2526, 0.7532, 0.5108], ["F", "2i", 0.2697, 0.2473, 0.6972], ["F", "2i", 0.3469, 0.6808, 0.8878]], "relaxed_in": "r²SCAN+rVV10", "starting_structure": "a calculated one from the Alexandria database"}, "values": {"band_gap_eV": 5.14, "gap_type": "indirect, but nearly direct", "valence_top_at": "zone-boundary point k = (−0.5, 0.5, 0.5)", "conduction_bottom_at": "Γ", "least_direct_gap_eV": 5.17, "least_direct_gap_at": "Γ", "band_gap_with_spin_orbit_eV": 5.18, "gap_type_with_spin_orbit": "indirect", "least_direct_gap_with_spin_orbit_eV": 5.21}, "ground_state": {"method": "r²SCAN+rVV10", "program": "dft", "energy_above_hull_meV_per_atom": 43, "band_gap_eV": 3.64, "band_gap_with_spin_orbit_eV": 3.68, "magnetic_order": "none"}, "notes_on_the_results": {"notes": ["The remaining notes are on the crystal's structure and ground state.", "The crystal's strongest bonds, judged by their lengths, formed layers before its relaxation, and now form a three-dimensional network."], "on_the_method": {"known_error": "In our tests on ten ionic halides to which it gave 4 to 6 eV, HSE06 was 1.1 to 2.6 eV narrower than the measured band gap."}}, "run_times": {"this_property": ["HSE06 single point with band energies (12 atoms, 32 k-points, bands at 6 k-points): 9 s on 16 vCPUs (AMD EPYC).", "HSE06 single point (12 atoms, 24 k-points): 11 s on 16 vCPUs (Intel Xeon).", "HSE06+SOC single point (12 atoms, 24 k-points): 82 s on 16 vCPUs (Intel Xeon).", "Together these used 27 vCPU-minutes."]}}